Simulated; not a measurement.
{"formula": "KAl(CO3)2", "space_group": "R-3", "property": "relaxed structure and formation energy", "method": {"name": "r²SCAN", "program": "dft", "known_error": "On oxides and halides in our tests, it missed measured formation enthalpies by 0.07 eV per atom and volumes by 1% on average. Its competing phases and elements may have used any of our builds. Put on one zero, their energies agreed within 0.13 meV per atom in nine of ten, but about one magnetic run in fifty ended in another state."}, "notes": ["A learned potential took the relaxation's first steps, and DFT finished it. No distortion of lower symmetry was looked for, except any that an order of spins or orbitals brings, so the crystal may be unstable against one.", "The hull is built from a list of measured and predicted phases of these elements, in the same method. Most of those were relaxed by a learned potential and then loosely by DFT, which in a few left the potential's cell as it was.", "The formation energy is relative to bcc K, fcc Al, graphite and O₂ molecules.", "Our list of phases has no other structure of this formula, so none was compared.", "The gap in r²SCAN is typically 20 to 30% too narrow, by our tests."], "structure": {"cell": {"a": 4.702, "c": 17.836}, "sites": [["K", "3a", 0, 0, 0], ["Al", "3b", 0, 0, 0.5], ["C", "6c", 0, 0, 0.2261], ["O", "18f", 0.0339, 0.4325, 0.8949]], "relaxed_in": "r²SCAN", "before_relaxation": {"source": "a guess, made by putting other elements into another crystal's structure, and relaxing or resizing it with learned potentials", "space_group": "R-3", "cell": {"a": 4.709, "c": 17.743}, "sites": [["K", "3a", 0, 0, 0], ["Al", "3b", 0, 0, 0.5], ["C", "6c", 0, 0, 0.2267], ["O", "18f", 0.0338, 0.434, 0.8953]]}}, "values": {"formation_energy_eV_per_atom": -2.093, "energy_above_hull_meV_per_atom": 0, "cohesive_energy_eV_per_atom": 5.76, "band_gap_eV": 5.46, "gap_is_direct": false, "least_direct_gap_eV": 5.81, "density_g_per_cm3": 2.72, "volume_Å3_per_atom": 11.38, "magnetic_order": "none", "dimensions_of_bonding": 3, "is_polar": false, "nearest_neighbours_Å": {"C–O": 1.28, "Al–O": 1.9, "K–O": 2.71}, "neighbours": {"K": "6 O at 2.71 Å [KO₆ octahedron, angles 77 to 103°; 6 more O at 3.33 Å]", "Al": "6 O at 1.90 Å [AlO₆ octahedron]", "C": "3 O at 1.28 Å", "O": "1 C at 1.28 Å, 1 Al at 1.90 Å (C–O–Al 132°) and 1 K at 2.71 Å"}, "lowest_mixture_of_other_formulas": [{"formula": "K2C2O5", "space_group": "P2_1", "share_of_atoms": 0.45, "formation_energy_eV_per_atom": -1.768, "structure_is_from": "our own calculations"}, {"formula": "CO2", "space_group": "Pa-3", "share_of_atoms": 0.3, "formation_energy_eV_per_atom": -1.365, "structure_is_from": "the Materials Project"}, {"formula": "Al2O3", "space_group": "R-3c", "share_of_atoms": 0.25, "formation_energy_eV_per_atom": -3.308, "structure_is_from": "the Materials Project"}], "energy_above_that_mixture_meV_per_atom": -61}, "notes_on_the_results": {"notes": ["Through its 6 O, Al shares corners with 6 C. Through its 3 O, C shares corners with 3 Al. That count leaves out K.", "The relaxed crystal is itself among the listed phases, one built by analogy with a form of NaAlC₂O₆.", "No moments survive from a start with parallel spins.", "The band gap is indirect, from the zone-boundary point k = (0, 0.5, 1) to the zone-boundary point k = (0, 0, 1.5). The least direct gap lies at the zone-boundary point k = (0, 0, 1.5). Here k is in the reciprocal axes of the conventional cell."]}, "run_times": {"relaxation_and_ground_state": ["The learned potential PET-MAD, first guess at the structure, which DFT may not use (10 atoms): 11 s on 4 vCPUs (AMD EPYC).", "r²SCAN single point, 2 runs (10 atoms): 6 s (81 k-points, spin-polarised) and 9 s (320 k-points) on 4 vCPUs (Intel Xeon).", "r²SCAN relaxation (10 atoms, 81 k-points, 7 steps): 11 s on 4 vCPUs (Intel Xeon).", "r²SCAN single point with band energies, 3 runs (10 atoms, 81 k-points): from 6 s (bands at 18 k-points) to 9 s (bands at 98 k-points) on 4 vCPUs (Intel Xeon), summing to 21 s.", "Together these used 3.9 vCPU-minutes."]}}